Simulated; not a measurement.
{"formula": "NaPuO(AsO4)", "space_group": "C2/c", "property": "orbital make-up of the electronic states", "method": {"name": "r²SCAN+U (U = 1 eV on Pu), with Löwdin's projections of the states", "program": "dft", "known_error": "We haven't tested it with a U on an f shell, and without a U another choice of orbitals often changes a share by 10 to 60% of itself, and typically moves a centre by 0.1 eV, or by 0.3 for an early metal's d and 0.7 for a metal's p."}, "notes": ["The DFT code projects the states on free atoms' orbitals, made orthogonal by Löwdin's method, and our own script averages over energy, so counts and shares are approximate.", "A shell's centre is the mean energy of the middle 80% of its filled states, over all its element's atoms, and its marks are the means around their 10% and 90% points. Its count includes its share of the bonds, so a formally empty shell has one too.", "What a shell has below the lowest energy that is counted, as in the 2s bands of N, O and F, is left out, so its count can be short.", "Energies are from the valence-band top, and states are counted down to −12 eV, or −17 for As 4s. A shell may have gaps between its marks, so its centre is a mean and needn't be a level. Weight in a distant band can pull a mark far out, and the centre too.", "The U lowers the filled states of the shell that it acts on and raises the empty ones, so these figures depend on its size.", "In reality the 5f states of Pu are much changed by spin–orbit coupling and by correlation, which are left out, so their figures are only a rough guide.", "The shares of the highest filled and the lowest empty state are means over any states that are degenerate with them. Those within 0.3 eV can differ, since a flatter band nearby can outweigh that state.", "The rest of the states lies in shells that aren't named, such as most elements' outer s, or in no orbital, as between the atoms. Most metals' empty p shells aren't projected on, so their neighbours' counts and shares take in part of that weight.", "The d shell of Pu is wide enough to take in part of the neighbours' states, so its weight in the filled states can be too high.", "The remaining notes are on the crystal's structure and ground state.", "r²SCAN+U can choose the wrong magnetic order, or give one to a crystal that really has none."], "caution": "The crystal's structure or ground state is in some doubt; see the notes after the results.", "structure": {"cell": {"a": 7.354, "b": 9.342, "c": 7.812, "beta": 114.34}, "sites": [["Na", "4e", 0, 0.3308, 0.25], ["Pu", "4a", 0, 0, 0], ["As", "4e", 0, 0.6716, 0.25], ["O", "4e", 0, 0.0832, 0.25], ["O", "8f", 0.0985, 0.2238, 0.6327], ["O", "8f", 0.1714, 0.4391, 0.9037]], "relaxed_in": "r²SCAN+U (U = 1 eV on Pu)", "starting_structure": "a calculated one from the Alexandria database"}, "values": {"filled_shells": {"Pu 6d": {"electrons_per_atom": 1.4, "centre_eV": -4.05, "lower_mark_eV": -6.6, "upper_mark_eV": -2.5}, "Pu 5f": {"electrons_per_atom": 4.8, "centre_eV": -1.41, "lower_mark_eV": -3.4, "upper_mark_eV": -0.4}, "As 4s": {"electrons_per_atom": 0.5, "centre_eV": -9.35, "lower_mark_eV": -9.6, "upper_mark_eV": -9.0}, "As 4p": {"electrons_per_atom": 1.2, "centre_eV": -5.89, "lower_mark_eV": -6.3, "upper_mark_eV": -4.5}, "O 2p": {"electrons_per_atom": 4.9, "centre_eV": -3.39, "lower_mark_eV": -6.3, "upper_mark_eV": -2.0}}, "shares_within_0.3_eV_of_the_valence_band_top_percent": {"Pu 5f": 79, "O 2p": 18, "Pu 6d": 1, "the rest": 3}, "shares_within_0.3_eV_of_the_conduction_band_bottom_percent": {"Pu 5f": 91, "O 2p": 4, "Pu 6d": 1, "the rest": 3}, "shares_of_the_highest_filled_state_percent": {"Pu 5f": 79, "O 2p": 19, "the rest": 2}, "shares_of_the_lowest_empty_state_percent": {"Pu 5f": 95, "O 2p": 2, "the rest": 3}, "other_spins_edge_below_the_valence_band_top_eV": 1.36, "other_spins_edge_above_the_conduction_band_bottom_eV": 1.45, "top_and_bottom_have_opposite_spins": false}, "ground_state": {"method": "r²SCAN+U", "program": "dft", "energy_above_hull_meV_per_atom": 49, "magnetic_order": "ferromagnetic", "kind_of_order_is_decided_in_this_method": false}, "notes_on_the_results": {"notes": ["The remaining notes are on the crystal's structure and ground state.", "The ground state's moments on plutonium are the spins alone, without the orbital moments that spin–orbit coupling brings. The real moments on plutonium, and their order, may be quite different, or they may vanish.", "The magnetic order is undecided, since the lowest states are too close to rank with confidence.", "The electrons with a U may settle in several states, and this is the lowest that a search found in this cell."]}, "run_times": {"this_property": ["r²SCAN+U single point with density of states (16 atoms, 100 k-points, 800-point k-mesh for the density of states, spin-polarised): 1.7 min on 16 vCPUs (Intel Xeon)."]}}